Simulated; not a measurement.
{"formula": "Ag2WO4", "space_group": "Fd-3m", "property": "relaxed structure and ground state", "method": {"name": "vdW-DF3-opt2", "program": "VASP 6.6.1", "in_general": "The crystal is relaxed with density functional theory in VASP, a plane-wave PAW code, using vdW-DF3-opt2, a nonlocal van der Waals functional, with spin. DFT starts from a learned potential's guess (PET-MAD or PET-OMat) where that lies near the starting structure, and from the starting structure too where the guess goes far. A few collinear magnetic orders are tried wherever a moment survives, and the relaxation keeps the starting symmetry unless such an order lowers it. All this is at 0 K, for perfectly ordered crystals, without zero-point energy, spin–orbit coupling or a Hubbard U. VASP gives the energies, forces and stresses, and our own optimiser moves the atoms and the cell, with the stress corrected for the finite cutoff."}, "values": {"volume_Å3_per_atom": 14.58, "density_g_per_cm3": 7.54, "formation_energy_eV_per_atom": -1.334, "band_gap_eV": 1.55, "least_direct_gap_eV": 1.55, "magnetic_order": "none"}, "structure": {"origin_choice": 2, "cell": {"a": 9.347}, "sites": [["Ag", "16c", 0, 0, 0], ["W", "8b", 0.375, 0.375, 0.375], ["O", "32e", 0.2639, 0.2639, 0.2639]], "relaxed_in": "vdW-DF3-opt2", "starting_structure": "a calculated one from the Open Quantum Materials Database", "before_relaxation": {"space_group": "Fd-3m", "origin_choice": 2, "cell": {"a": 9.34}, "sites": [["Ag", "16c", 0, 0, 0], ["W", "8b", 0.375, 0.375, 0.375], ["O", "32e", 0.2635, 0.2635, 0.2635]]}}, "notes_on_the_results": {"notes": ["Relaxed Ag₂WO₄: space group Fd-3m, 14 atoms in the primitive cell, 14.58 Å³ per atom, 7.54 g/cm³", "Neighbours: Ag has 6 O at 2.47 Å [AgO₆ octahedron, angles 84 to 96°]. W has 4 O at 1.80 Å [WO₄ tetrahedron]. O has 1 W at 1.80 Å and 3 Ag at 2.47 Å. The shortest Ag–Ag distance is 3.30 Å and Ag–W 3.88 Å.", "Formation energy: −1.334 eV per atom, from fcc Ag (space group Fm-3m), bcc W (space group Im-3m) and O₂ molecules.", "Magnetism: no moments survive from a start with parallel spins.", "Band gap (vdW-DF3-opt2): 1.55 eV, direct, at Γ."]}, "run_times": {"this_calculation": ["The learned potential PET-MAD, first guess at the structure, which DFT may not use (14 atoms): 17 s on 4 vCPUs (AMD EPYC).", "VASP, vdW-DF3-opt2 single point, 2 runs (14 atoms): 97 s (3×3×3 k-mesh, spin-polarised, light settings) and 1.8 min (5×5×5 k-mesh) on 16 vCPUs (Intel Xeon).", "The learned potential PET-OMat, finite-difference Hessian to precondition DFT's relaxation (14 atoms): 13 s on 4 vCPUs (AMD EPYC).", "VASP, vdW-DF3-opt2 relaxation (14 atoms, 3×3×3 k-mesh, 3 steps): 1.8 min on 16 vCPUs (AMD EPYC).", "VASP, vdW-DF3-opt2 single point with band energies (14 atoms, 4×4×4 k-mesh, bands at 34 k-points): 3.4 min on 16 vCPUs (Intel Xeon).", "Together these used 2.3 vCPU-hours."]}}